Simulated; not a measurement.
{"formula": "Ga2Sn2S5", "space_group": "Pna2_1", "property": "the band gap in LAK, TASK, mTASK or HLE17, semilocal stand-ins for a hybrid", "method": {"name": "a meta-GGA made for gaps, starting from the crystal as relaxed in r²SCAN", "program": "VASP 6.6.1", "settings": {"functional": "LAK"}, "run_in": "LAK", "in_general": "Each meta-GGA is self-consistent on the ground state's structure and magnetic order, without spin–orbit coupling. Against measured gaps, our mean signed errors for s–p semiconductors and for insulators over 4.5 eV were: TASK +0.1 and −0.5 eV, mTASK +0.4 and +0.5, LAK −0.2 and −2.4, HLE17 −0.3 and −1.7, and r²SCAN −0.6 and −2.5. All were low for oxides with empty d shells, and TASK averaged −0.7 in oxides and fluorides. VASP gives the levels, and our own scripts find the band edges. Any check in GPAW calls Libxc through a wrapper of our own for LAK and HLE17, and makes some of its PAW files afresh."}, "structure": {"cell": {"a": 12.554, "b": 6.328, "c": 10.973}, "sites": [["Ga", "4a", 0.1815, 0.1546, 0], ["Ga", "4a", 0.2307, 0.6471, 0.1663], ["Sn", "4a", 0.0215, 0.4469, 0.5256], ["Sn", "4a", 0.0377, 0.0496, 0.297], ["S", "4a", 0.0059, 0.1438, 0.0588], ["S", "4a", 0.0597, 0.6469, 0.2416], ["S", "4a", 0.1736, 0.9802, 0.8157], ["S", "4a", 0.2131, 0.4904, 0.6424], ["S", "4a", 0.228, 0.4956, 0.9799]], "relaxed_in": "r²SCAN", "starting_structure": "a measured one from the Crystallography Open Database"}, "values": {"band_gap_in_LAK_in_eV": 2.2, "excess_of_the_least_direct_gap_over_the_band_gap_in_LAK_in_eV": 0.07}, "notes_on_the_results": {"notes": ["Band gap in LAK, by VASP, on the structure that r²SCAN gave: 2.20 eV, indirect, from a point near k = (0, 0.16, 0) to a point near k = (0.5, 0.34, 0.1). The least direct gap is 2.27 eV, at a point near k = (0, 0.27, 0). Here k is in the reciprocal axes of the conventional cell.", "Band gap in r²SCAN itself, by our DFT code in the ground state: 1.98 eV, indirect, from a point near k = (0, 0.16, 0) to a point near k = (0.36, 0.32, 0.02)."]}, "run_times": {"this_calculation": ["VASP, LAK ground state and band-edge search (36 atoms, 12 k-points): 34 min on 16 vCPUs (AMD EPYC)."]}}